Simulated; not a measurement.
{"formula": "K3BiSc2Se6", "space_group": "C2/m", "property": "refractive index and optical absorption", "method": {"name": "r²SCAN with spin–orbit coupling, by independent particles, with the shift that would give HSE06's gap without the coupling, and without excitons, local fields or phonons", "program": "dft", "known_error": "In our tests it missed 15 measured gaps of compounds of Tl, Pb or Bi by 0.4 eV on average, mostly too low, and eight refractive indices were 4% too high."}, "notes": ["Each transition is smeared by 0.1 eV, which limits how well an onset is placed.", "The remaining notes are on the crystal's structure and ground state.", "With spin–orbit coupling a gap in r²SCAN+rVV10 is usually too narrow, so it needn't be nearer the real one than the gap without."], "caution": "The crystal's structure or ground state is in some doubt; see the notes after the results.", "structure": {"cell": {"a": 7.075, "b": 12.253, "c": 7.877, "beta": 107.47}, "sites": [["K", "2a", 0, 0, 0], ["K", "4g", 0, 0.339, 0], ["Bi", "2d", 0, 0.5, 0.5], ["Sc", "4h", 0, 0.1674, 0.5], ["Se", "4i", 0.2147, 0, 0.7007], ["Se", "8j", 0.2438, 0.3239, 0.7027]], "relaxed_in": "r²SCAN+rVV10", "starting_structure": "a calculated one from the Alexandria database"}, "values": {"refractive_index_at_long_wavelengths": 2.56, "electronic_permittivity": 6.57, "refractive_index_at_589_nm": 2.84, "refractive_index_at_589_nm_by_polarisation": {"perpendicular to the ab plane": 2.57, "along b": 2.97, "along a": 2.97}, "birefringence_at_long_wavelengths": 0.261, "birefringence_at_589_nm": 0.407, "abbe_number": 5.5, "onset_of_direct_absorption_at_1_per_μm_eV": 2.82, "onset_above_band_gap_eV": 0.09, "onset_of_direct_absorption_at_10_per_μm_eV": 2.83, "direct_absorption_at_589_nm_per_μm": 0, "efficiency_of_an_ideal_solar_cell_0.5_μm_thick_by_direct_absorption_percent": 6.5}, "ground_state": {"method": "r²SCAN+rVV10", "program": "dft", "energy_above_hull_meV_per_atom": 6, "magnetic_order": "none"}, "notes_on_the_results": {"notes": ["Every transition is moved up by 0.63 eV, which without the coupling would make the least direct gap 3.22 eV, as in HSE06. The coupling narrows r²SCAN's least direct gap by 0.40 eV, to 2.19 eV, which the shift makes 2.82 eV. It narrows r²SCAN's band gap by 0.16 eV, and the same change turns the 2.89 eV in HSE06 into 2.73 eV.", "All polarisations reach 1 per μm together, at 2.82 eV.", "Up to 10 eV, the mean ε₂, smoothed by 0.1 eV, has peaks of 10 at 3.8 eV, 12 at 5.2 eV and 3.8 at 7.8 eV.", "Sunlight (AM1.5G) offers 3.7 mA/cm² above the band gap of 2.73 eV, of which a film 500 nm thick on a mirror, with no reflection at its front, absorbs 2.9 by direct transitions. With only the radiative loss of a perfect absorber with that gap, a film's efficiency would be 6.5%.", "Without the coupling, by the same functional and shift, absorption would reach 1 per μm at 3.22 eV, which is 0.33 eV above its band gap of 2.89 eV; the spread between polarisations would be 0.20 eV; the index at 589 nm would be 2.74; the Abbe number would be 8.5; a film's efficiency would be 2.4%.", "HSE06's own gap with the coupling is 2.54 eV, where this spectrum takes 2.73.", "The remaining notes are on the crystal's structure and ground state.", "Spin–orbit coupling narrows the gap in r²SCAN+rVV10 little, if at all. In our tests on such compounds of Pb, Bi or Po, that gap was typically 20 to 30% narrower than HSE06's, which may itself be too wide."]}, "run_times": {"this_property": ["r²SCAN single point, 2 runs (12 atoms): 10 s (30 k-points) and 27 s (135 k-points) on 4 vCPUs (Intel Xeon).", "r²SCAN single point with band energies (12 atoms, 30 k-points, bands at 78 k-points): 13 s on 16 vCPUs (Intel Xeon).", "r²SCAN single point with band energies, 3 runs (12 atoms, 30 k-points): from 11 s (bands at 5 k-points) to 21 s (bands at 34 k-points) on 4 vCPUs (Intel Xeon), summing to 50 s.", "HSE06 single point with band energies (12 atoms, 30 k-points, bands at 7 k-points): 42 s on 16 vCPUs (Intel Xeon).", "r²SCAN+SOC single point with band energies (12 atoms, 30 k-points, with a search for the band edges over many further k-points): 52 s on 16 vCPUs (Intel Xeon).", "r²SCAN+SOC single point with independent-particle optics (12 atoms, 100 k-points, 800-point k-mesh for the optics, 298 bands): 10 min on 16 vCPUs (Intel Xeon).", "r²SCAN single point with independent-particle optics (12 atoms, 100 k-points, 800-point k-mesh for the optics, 149 bands): 2.7 min on 16 vCPUs (AMD EPYC).", "r²SCAN single point with independent-particle optics (12 atoms, 60 k-points, 30-point k-mesh for the optics, 149 bands, k·p interpolation between the k-points): 1.8 min on 4 vCPUs (Intel Xeon).", "Together these used 4.1 vCPU-hours."]}}